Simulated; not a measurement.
{"formula": "Ca2MgPt4Sb3", "space_group": "P-4m2", "property": "Bader charges", "method": {"name": "r²SCAN, with Bader's analysis of the density", "program": "our DFT code", "known_error": "In our tests on over 100 crystals, our DFT code's and VASP's mean charges of an element differed by 0.01 e in the median, and by about 0.3 e at most, in perchlorates, where our DFT code's match a calculation with all the electrons."}, "notes": ["Sites are numbered by element in the order of the structure's list, and are given only where an element's atoms differ by 0.05 e or more.", "A Bader charge is not an oxidation state: in a salt it's usually smaller, and in an alloy it also counts how the atoms share the space.", "Our own script averages the atoms' charges, and gives any maximum of the density on a bond between two like atoms of a non-metal or metalloid to those atoms.", "Electrons between the atoms, as in an electride, count as an atom's unless the density has a maximum there.", "The values leave out spin–orbit coupling."], "values": {"mean_charges_e": {"Ca": 1.47, "Mg": 1.57, "Pt": -1.32, "Sb": 0.26}, "charges_of_unlike_sites_e": {"Pt1": -0.91, "Pt2": -0.91, "Pt3": -1.73, "Sb1": 0.09, "Sb2": 0.34}, "mean_basin_volumes_Å3": {"Ca": 14.7, "Mg": 6.3, "Pt": 28.1, "Sb": 23.4}}, "structure": {"cell": {"a": 4.481, "c": 10.878}, "sites": [["Ca", "2g", 0, 0.5, 0.2615], ["Mg", "1a", 0, 0, 0], ["Pt", "1c", 0.5, 0.5, 0.5], ["Pt", "1d", 0, 0, 0.5], ["Pt", "2g", 0, 0.5, 0.8679], ["Sb", "1b", 0.5, 0.5, 0], ["Sb", "2g", 0, 0.5, 0.632]], "relaxed_in": "r²SCAN", "starting_structure": "a calculated one from the Alexandria database"}, "ground_state": {"method": "r²SCAN", "program": "our DFT code", "energy_above_hull_meV_per_atom": 76, "magnetic_order": "none"}, "run_times": {"this_property": ["Our DFT code, r²SCAN single point with Bader charges (10 atoms, 384 k-points): 74 s on 4 vCPUs (Intel Xeon)."]}}